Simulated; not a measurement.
{"formula": "TiVCP", "space_group": "P6_3mc", "property": "relaxed structure and formation energy", "method": {"name": "r²SCAN", "program": "dft", "known_error": "On compounds other than oxides and halides in our tests, it missed measured formation enthalpies by 0.06 eV per atom and volumes by 1.6% on average. Its competing phases and elements may have used any of our builds. Put on one zero, their energies agreed within 0.13 meV per atom in nine of ten, but about one magnetic run in fifty ended in another state."}, "notes": ["A learned potential took the relaxation's first steps, and DFT finished it. No distortion of lower symmetry was looked for, except any that an order of spins or orbitals brings, so the crystal may be unstable against one.", "The hull is built from a list of measured and predicted phases of these elements, in the same method. Most of those were relaxed by a learned potential and then loosely by DFT, which in a few left the potential's cell as it was.", "In our tests the cohesive energies of 22 transition metals missed by 0.4 eV per atom on average, and a compound carries its elements' errors in proportion.", "The states at the Fermi level are averaged over about 0.1 eV.", "The formation energy is relative to ω-Ti (lower in r²SCAN than its usual form), bcc V, graphite and black P (measured enthalpies usually start from red P or else from white P, which lies higher)."], "structure": {"cell": {"a": 3.118, "c": 11.154}, "sites": [["Ti", "2b", "1/3", "2/3", 0], ["V", "2b", "1/3", "2/3", 0.3009], ["C", "2a", 0, 0, 0.3975], ["P", "2b", "1/3", "2/3", 0.6582]], "relaxed_in": "r²SCAN", "before_relaxation": {"source": "a calculated one from the Open Quantum Materials Database", "space_group": "P6_3mc", "cell": {"a": 3.116, "c": 11.203}, "sites": [["Ti", "2b", "1/3", "2/3", 0], ["V", "2b", "1/3", "2/3", 0.3013], ["C", "2a", 0, 0, 0.3968], ["P", "2b", "1/3", "2/3", 0.658]]}}, "values": {"formation_energy_eV_per_atom": -0.978, "energy_above_hull_meV_per_atom": 0, "cohesive_energy_eV_per_atom": 6.07, "band_gap_eV": 0.0, "states_at_fermi_level_per_eV_per_atom": 0.21, "unenhanced_sommerfeld_coefficient_mJ_per_K2_per_mol_of_atoms": 0.5, "density_g_per_cm3": 5.02, "volume_Å3_per_atom": 11.73, "magnetic_order": "none", "dimensions_of_bonding": 3, "is_polar": true, "nearest_neighbours_Å": {"V–C": 2.1, "Ti–C": 2.13, "V–P": 2.4}, "neighbours": {"Ti": "3 C at 2.13 Å, 3 P at 2.52 Å, 4 V (3 at 2.86 and 1 at 3.36 Å) and 6 Ti at 3.12 Å [TiC₃P₃ octahedron, angles 76 to 94°]", "V": "3 C at 2.10 Å, 3 P at 2.40 Å, 4 Ti (3 at 2.86 and 1 at 3.36 Å) and 6 V at 3.12 Å [VC₃P₃ octahedron, angles 81 to 96°]", "C": "3 V at 2.10 Å and 3 Ti at 2.13 Å", "P": "3 V at 2.40 Å and 3 Ti at 2.52 Å"}, "lowest_mixture_of_other_formulas": [{"formula": "V2CP", "space_group": "P6_3/mmc", "share_of_atoms": 0.5, "formation_energy_eV_per_atom": -0.783, "structure_is_from": "the Materials Project"}, {"formula": "TiC", "space_group": "Fm-3m", "share_of_atoms": 0.25, "formation_energy_eV_per_atom": -0.98, "structure_is_from": "the Materials Project"}, {"formula": "TiP", "space_group": "P6_3/mmc", "share_of_atoms": 0.25, "formation_energy_eV_per_atom": -1.314, "structure_is_from": "the Materials Project"}], "energy_above_that_mixture_meV_per_atom": -12}, "notes_on_the_results": {"notes": ["Through its 3 C and 3 P, Ti shares a face with 1 V, edges with 6 Ti and 3 V, and corners with 9 V. Through its 3 C and 3 P, V shares a face with 1 Ti, edges with 3 Ti and 6 V, and corners with 9 Ti.", "Another structure of this formula, one from our own calculations in space group P-3m1, lies 6 meV per atom above the crystal.", "No lower state came from starting with parallel spins.", "It has no gap, as the valence and conduction bands overlap, by at least 0.60 eV."]}, "run_times": {"relaxation_and_ground_state": ["The learned potential PET-OMat, first guess at the structure, which DFT may not use (8 atoms): 8 s on 4 vCPUs (Intel Xeon).", "r²SCAN single point, 5 runs (8 atoms): from 10 s (128 k-points, spin-polarised) to 19 s (484 k-points, spin-polarised, light settings) on 4 vCPUs (AMD EPYC), summing to 67 s.", "r²SCAN relaxation (8 atoms, 576 k-points, 6 steps): 21 s on 4 vCPUs (AMD EPYC).", "r²SCAN relaxation (8 atoms, 1,280 k-points, 4 steps): 11 s on 16 vCPUs (AMD EPYC).", "r²SCAN single point with band energies, 2 runs (8 atoms, 676 k-points): 21 s (bands at 31 k-points) and 27 s (bands at 204 k-points) on 4 vCPUs (AMD EPYC).", "r²SCAN single point with band energies (8 atoms, 676 k-points, bands at 561 k-points): 13 s on 16 vCPUs (AMD EPYC).", "Together these used 16 vCPU-minutes."]}}